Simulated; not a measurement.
{"formula": "Rb2NaMoCl6", "space_group": "Fm-3m", "property": "relaxed structure and formation energy", "method": {"name": "r²SCAN+U+rVV10 (U = 2.7 eV on Mo)", "program": "dft", "known_error": "On oxides and halides with a U in our tests, it missed measured formation enthalpies by 0.03 eV per atom and volumes by 2% on average. Its competing phases and elements may have used any of our builds. Put on one zero, their energies agreed within 0.13 meV per atom in nine of ten, but about one magnetic run in fifty ended in another state."}, "notes": ["A learned potential took the relaxation's first steps, and DFT finished it. No distortion of lower symmetry was looked for, except any that an order of spins or orbitals brings, so the crystal may be unstable against one.", "The hull is built from a list of measured and predicted phases of these elements, in the same method. Most of those were relaxed by a learned potential and then loosely by DFT, which in a few left the potential's cell as it was.", "The energies of the metals with a U, and of O₂, F₂ and Cl₂, each have a shift that is fitted to measured formation enthalpies.", "The formation energy is relative to bcc Rb, bcc Na, Mo's fitted energy and Cl₂'s fitted energy.", "Our list of phases has no other structure of this formula, so none was compared.", "The relaxed crystal is itself among the listed phases, one from the Materials Project.", "Its gap is called direct or indirect in the zone of the magnetic cell, which is twice as large as the crystal's primitive cell and folds its bands.", "r²SCAN+U+rVV10 can choose the wrong magnetic order, or give one to a crystal that really has none."], "caution": "Some of these results are doubtful; see the notes after them.", "values": {"formation_energy_eV_per_atom": -1.899, "energy_above_hull_meV_per_atom": 0, "band_gap_eV": 3.53, "gap_is_direct": true, "least_direct_gap_eV": 3.53, "density_g_per_cm3": 3.11, "volume_Å3_per_atom": 26.85, "magnetic_order": "antiferromagnetic", "kind_of_order_is_decided_in_this_method": true, "net_moment_μB_per_formula_unit": 0.0, "dimensions_of_bonding": 3, "is_polar": false, "nearest_neighbours_Å": {"Mo–Cl": 2.46, "Na–Cl": 2.66, "Rb–Cl": 3.62}, "neighbours": {"Rb": "12 Cl at 3.62 Å [RbCl₁₂ cuboctahedron]", "Na": "6 Cl at 2.66 Å [NaCl₆ octahedron]", "Mo": "6 Cl at 2.46 Å [MoCl₆ octahedron]", "Cl": "1 Mo at 2.46 Å, 1 Na at 2.66 Å and 4 Rb at 3.62 Å"}, "lowest_mixture_of_other_formulas": [{"formula": "Rb3Mo2Cl9", "space_group": "P6_3/mmc", "share_of_atoms": 0.7, "formation_energy_eV_per_atom": -1.771, "structure_is_from": "the Materials Project"}, {"formula": "NaCl", "space_group": "Fm-3m", "share_of_atoms": 0.2, "formation_energy_eV_per_atom": -2.091, "structure_is_from": "the Materials Project"}, {"formula": "RbCl", "space_group": "Pm-3m", "share_of_atoms": 0.1, "formation_energy_eV_per_atom": -2.226, "structure_is_from": "the Materials Project"}], "energy_above_that_mixture_meV_per_atom": -18}, "structure": {"cell": {"a": 10.241}, "sites": [["Rb", "8c", 0.25, 0.25, 0.25], ["Na", "4a", 0, 0, 0], ["Mo", "4b", 0.5, 0.5, 0.5], ["Cl", "24e", 0.26, 0, 0]], "relaxed_in": "r²SCAN+U+rVV10 (U = 2.7 eV on Mo)", "before_relaxation": {"source": "a calculated one from the Materials Project", "space_group": "Fm-3m", "cell": {"a": 10.459}, "sites": [["Rb", "8c", 0.25, 0.25, 0.25], ["Na", "4a", 0, 0, 0], ["Mo", "4b", 0.5, 0.5, 0.5], ["Cl", "24e", 0.2645, 0, 0]]}}, "notes_on_the_results": {"notes": ["Through its 6 Cl, Na shares corners with 6 Mo. Through its 6 Cl, Mo shares corners with 6 Na. That count leaves out Rb.", "The RbCl in the mixture lies 5 meV per atom below its usual form, which is in space group Fm-3m (COD 9009736).", "Occupations of the d shells' natural orbitals, out of 1 for each spin, with U = 2.7 eV on Mo: Mo, majority 0.99 × 3, 0.34 × 2 and minority 0.28 × 2, 0.10 × 3.", "The gap in r²SCAN+U+rVV10 may be too narrow, but a U on Mo or W can also open a gap in a crystal that is really a metal."]}, "run_times": {"relaxation_and_ground_state": ["The learned potential PET-MAD, first guess at the structure, which DFT may not use (10 atoms): 10 s on 4 vCPUs (AMD EPYC).", "r²SCAN+U+rVV10 single point, 4 runs (spin-polarised): from 14 s (10 atoms, 5×5×5 k-mesh) to 27 s (20 atoms, 108 k-points) on 4 vCPUs, summing to 78 s.", "r²SCAN+U+rVV10 relaxation (10 atoms, 4×4×4 k-mesh, spin-polarised, 5 steps): 17 s on 4 vCPUs (Intel Xeon 6975P-C).", "r²SCAN+U+rVV10 single point (10 atoms, 4×4×4 k-mesh, light settings): 14 s on 4 vCPUs (Intel Xeon).", "r²SCAN+U+rVV10 single point, 2 runs (spin-polarised, light settings): 10 s (10 atoms, 4×4×4 k-mesh) and 22 s (20 atoms, 32 k-points) on 4 vCPUs (Intel Xeon).", "r²SCAN+U+rVV10 single point (20 atoms, 32 k-points, spin-polarised, light settings): 9 s on 16 vCPUs (Intel Xeon).", "r²SCAN+U+rVV10 single point with band energies (20 atoms, 108 k-points, bands at 29 k-points, spin-polarised): 3 s on one H100 GPU.", "r²SCAN+U+rVV10 single point with band energies (20 atoms, 108 k-points, bands at 3 k-points, spin-polarised): 26 s on 4 vCPUs (AMD EPYC 9R45).", "Together these used 14 vCPU-minutes and 3 s of an H100."]}}